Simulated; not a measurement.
{"formula": "Zr6MoPd", "space_group": "I4/mmm", "property": "orbital make-up of the electronic states", "method": {"name": "r²SCAN, with Löwdin's projections of the states", "program": "our DFT code", "known_error": "In our tests on 61 crystals, our DFT code and VASP agreed within 0.05 eV on a centre and 1 point on a share nine times in ten, but another choice of orbitals often changes a share by 10 to 60% of itself, and typically moves a centre by 0.1 eV, or by 0.3 for an early metal's d and 0.7 for a metal's p."}, "notes": ["Our DFT code projects the states on free atoms' orbitals, made orthogonal by Löwdin's method, and our own script averages over energy, so counts and shares are approximate.", "A shell's centre is the mean energy of the middle 80% of its filled states, over all its element's atoms, and its marks are the means around their 10% and 90% points. Its count includes its share of the bonds, so a formally empty shell has one too.", "Energies are from the Fermi level, and states are counted down to −12 eV, or −17 for Zr 4d and Mo 4d. A shell may have gaps between its marks, so its centre is a mean and needn't be a level. Weight in a distant band can pull a mark far out, and the centre too.", "Densities of states are of both spins, and are converged to about 5%, except beside narrow peaks and in dips. Those at the Fermi level are averaged over about 0.1 eV, so beside a steep edge they take in its tail.", "The rest of the states lies in shells that aren't named, such as most elements' outer s, or in no orbital, as between the atoms. Most metals' empty p shells aren't projected on, so their neighbours' counts and shares take in part of that weight."], "values": {"filled_shells": {"Zr 4d": {"electrons_per_atom": 3.1, "centre_eV": -1.44, "lower_mark_eV": -3.4, "upper_mark_eV": -0.3}, "Mo 4d": {"electrons_per_atom": 5.5, "centre_eV": -1.44, "lower_mark_eV": -3.2, "upper_mark_eV": -0.4}, "Pd 4d": {"electrons_per_atom": 9.1, "centre_eV": -3.9, "lower_mark_eV": -4.3, "upper_mark_eV": -2.3}}, "states_at_the_fermi_level_per_eV_per_atom": 1.12, "mean_states_per_eV_per_atom_in_ranges_from_the_fermi_level": {"−1.5 to 0 eV": 1.28, "−0.3 to 0 eV": 1.07, "0 to 0.3 eV": 1.12, "0 to 1.5 eV": 0.96}, "shares_at_the_fermi_level_percent": {"Zr 4d": 66, "Mo 4d": 11, "Pd 4d": 7, "the rest": 16}, "states_at_the_fermi_level_per_eV_per_atom_of_its_element": {"Zr 4d": 1.0, "Mo 4d": 0.99, "Pd 4d": 0.6}}, "structure": {"cell": {"a": 4.707, "c": 15.003}, "sites": [["Zr", "4e", 0, 0, 0.2429], ["Zr", "8g", 0, 0.5, 0.1101], ["Mo", "2a", 0, 0, 0], ["Pd", "2b", 0, 0, 0.5]], "relaxed_in": "r²SCAN", "starting_structure": "a calculated one from the Alexandria database"}, "ground_state": {"method": "r²SCAN", "program": "our DFT code", "energy_above_hull_meV_per_atom": 67, "magnetic_order": "none"}, "notes_on_the_results": {"notes": ["Within 1.5 eV of the Fermi level the density of states, per eV and atom and averaged over about 0.1 eV, is highest (1.80) at −0.60 eV. It stays above half of that from −1.53 to +0.42 eV, which reaches beyond those 1.5 eV. Within 1.5 eV of the Fermi level it is lowest (0.60) at +0.70 eV."]}, "run_times": {"this_property": ["Our DFT code, r²SCAN single point with density of states (8 atoms, 8×8×8 k-mesh, 15×15×15 k-mesh for the density of states): 18 s on 16 vCPUs (AMD EPYC)."]}}